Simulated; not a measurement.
{"formula": "Ba2Ag5Au12", "space_group": "R-3m", "property": "relaxed structure and formation energy", "method": {"name": "r²SCAN", "program": "dft", "known_error": "On alloys and other crystals with few anions or none in our tests, it missed measured formation enthalpies by 0.05 eV per atom and volumes by 1.5% on average. Its competing phases and elements may have used any of our builds. Put on one zero, their energies agreed within 0.13 meV per atom in nine of ten, but about one magnetic run in fifty ended in another state."}, "notes": ["A learned potential took the relaxation's first steps, and DFT finished it. No distortion of lower symmetry was looked for, except any that an order of spins or orbitals brings, so the crystal may be unstable against one.", "The values with spin–orbit coupling rest on a further run, with no atom moved. All the others leave it out.", "The hull is built from a list of measured and predicted phases of these elements, in the same method. Most of those were relaxed by a learned potential and then loosely by DFT, which in a few left the potential's cell as it was.", "In our tests the cohesive energies of 22 transition metals missed by 0.4 eV per atom on average, and a compound carries its elements' errors in proportion.", "The states at the Fermi level are averaged over about 0.1 eV.", "A label such as Ag1 counts that element's sites, in the structure's order.", "The formation energy is relative to bcc Ba, fcc Ag and fcc Au.", "Our list of phases has no other structure of this formula, so none was compared."], "values": {"formation_energy_eV_per_atom": -0.307, "energy_above_hull_meV_per_atom": 22, "cohesive_energy_eV_per_atom": 3.44, "band_gap_eV": 0.0, "states_at_fermi_level_per_eV_per_atom": 0.22, "unenhanced_sommerfeld_coefficient_mJ_per_K2_per_mol_of_atoms": 0.52, "density_g_per_cm3": 13.61, "volume_Å3_per_atom": 20.4, "magnetic_order": "none", "formation_energy_with_spin_orbit_eV_per_atom": -0.303, "band_gap_with_spin_orbit_eV": 0.0, "states_at_fermi_level_with_spin_orbit_per_eV_per_atom": 0.24, "dimensions_of_bonding": 3, "is_polar": false, "nearest_neighbours_Å": {"Ag–Ag": 2.74, "Ag–Au": 2.79, "Ba–Au": 3.42}, "neighbours": {"Ba": "15 Au at 3.42 to 3.69 Å and 4 Ag (1 at 3.52 and 3 at 3.78 Å)", "Ag1": "4 Ag (1 at 2.74 and 3 at 2.98 Å), 9 Au (3 at 3.02 and 6 at 3.24 Å) and 1 Ba at 3.52 Å", "Ag2": "8 Au (4 at 2.79 and 4 at 2.80 Å), 2 Ag at 2.98 Å and 2 Ba at 3.78 Å [icosahedron]", "Au1": "4 Ag (2 at 2.79 and 2 at 3.24 Å), 6 Au (2 at 2.92, 2 at 2.93 and 2 at 2.94 Å) and 2 Ba at 3.42 Å", "Au2": "3 Ag (2 at 2.80 and 1 at 3.02 Å), 6 Au (2 at 2.85, 2 at 2.92 and 2 at 2.93 Å) and 3 Ba (1 at 3.48, 1 at 3.65 and 1 at 3.69 Å) [distorted icosahedron]"}, "lowest_mixture_of_other_formulas": [{"formula": "BaAu5", "space_group": "P6/mmm", "share_of_atoms": 0.632, "formation_energy_eV_per_atom": -0.486, "structure_is_from": "the Materials Project"}, {"formula": "Ag3Au", "space_group": "Pm-3m", "share_of_atoms": 0.295, "formation_energy_eV_per_atom": -0.059, "structure_is_from": "the Materials Project"}, {"formula": "Ag4Au3", "space_group": "Immm", "share_of_atoms": 0.074, "formation_energy_eV_per_atom": -0.074, "structure_is_from": "Alexandria"}], "energy_above_that_mixture_meV_per_atom": 22}, "structure": {"cell": {"a": 9.737, "c": 14.16}, "sites": [["Ba", "6c", 0, 0, 0.3452], ["Ag", "6c", 0, 0, 0.0969], ["Ag", "9d", 0.5, 0, 0.5], ["Au", "18f", 0.3014, 0, 0], ["Au", "18h", 0.1652, 0.8348, 0.1784]], "relaxed_in": "r²SCAN", "before_relaxation": {"source": "a calculated one from the Alexandria database", "space_group": "R-3m", "cell": {"a": 9.828, "c": 14.36}, "sites": [["Ba", "6c", 0, 0, 0.3445], ["Ag", "6c", 0, 0, 0.0966], ["Ag", "9d", 0.5, 0, 0.5], ["Au", "18f", 0.2998, 0, 0], ["Au", "18h", 0.1659, 0.8341, 0.1791]]}}, "notes_on_the_results": {"notes": ["The relaxed crystal is itself among the listed phases, one from Alexandria.", "No lower state came from starting with parallel spins."]}, "run_times": {"relaxation_and_ground_state": ["The learned potential PET-MAD, first guess at the structure, which DFT may not use (19 atoms): 10 s on 4 vCPUs (AMD EPYC).", "r²SCAN single point, 2 runs (19 atoms): 32 s (108 k-points, light settings) and 33 s (3×3×3 k-mesh, spin-polarised) on 4 vCPUs (Intel Xeon).", "r²SCAN single point, 3 runs (19 atoms): from 20 s (108 k-points, spin-polarised, light settings) to 33 s (256 k-points) on 16 vCPUs (Intel Xeon), summing to 77 s.", "r²SCAN relaxation, 2 runs (19 atoms): 27 s (108 k-points, 6 steps) and 32 s (256 k-points, 5 steps) on 16 vCPUs (Intel Xeon).", "r²SCAN single point with band energies (19 atoms, 112 k-points, bands at 101 k-points): 61 s on 16 vCPUs (Intel Xeon).", "r²SCAN single point with density of states (19 atoms, 50 k-points, 400-point k-mesh for the density of states): 32 s on 16 vCPUs (Intel Xeon).", "r²SCAN+SOC single point with density of states (19 atoms, 50 k-points, 400-point k-mesh for the density of states): 57 s on 16 vCPUs (Intel Xeon).", "Together these used 81 vCPU-minutes."]}}